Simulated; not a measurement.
{"formula": "Cu2In2Se3S", "space_group": "C2", "property": "spin–orbit splittings at the band edges", "method": {"name": "r²SCAN with spin–orbit coupling", "program": "dft", "known_error": "In our tests on 11 semiconductors with no atom heavier than tellurium, r²SCAN's split-off energies were typically 5% under the measured ones (in Carrier and Wei, arXiv:cond-mat/0403409), while its gaps are usually too narrow, and its spin splittings have had only one test against measurement (Sakano et al., arXiv:1205.3005)."}, "notes": ["The bands, and so the gap, were made self-consistent with spin–orbit coupling, with no atom moved.", "Coordinates of k are in the reciprocal axes of the conventional cell.", "The remaining notes are on the crystal's structure and ground state.", "r²SCAN puts Cu's and Ag's filled d levels too high, so such a compound's gap is typically 0.6 to 1.1 eV too narrow, and can close."], "caution": "Some of these results are doubtful; see the notes after them.", "values": {"r²SCAN_gap_without_the_coupling_eV": 0.15, "r²SCAN_gap_with_the_coupling_eV": 0.13, "valence_top_at": "near k = (0.01, 0, 0)", "conduction_bottom_at": "near k = (0.01, 0, 0)", "valence_split_off_energy_eV": 0.073, "valence_spin_splitting_meV": 6, "valence_spin_splitting_coefficient_α_eV_Å": 0.51, "conduction_spin_splitting_meV": 8, "conduction_spin_splitting_coefficient_α_eV_Å": 1.0}, "measured": ["Measured on CuInSe1.5S0.5 (alloy, I-42d): band gap 1.1 eV (film, 295 K, optical transmission).", "Measured on CuInS0.5Se1.5 (alloy, I-42d): band gap 1.0 eV (film, spray pyrolysis)."], "structure": {"cell": {"a": 12.877, "b": 5.727, "c": 5.735, "beta": 116.41}, "sites": [["Cu", "4c", 0.1179, 0, 0.8516], ["In", "4c", 0.1237, 0.4809, 0.3778], ["Se", "2a", 0, 0.7673, 0], ["Se", "4c", 0.2502, 0.2363, 0.2174], ["S", "2b", 0, 0.215, 0.5]], "relaxed_in": "r²SCAN", "starting_structure": "a calculated one, made by putting other elements into a structure from the Materials Project or the Crystallography Open Database and relaxing it with the learned potential PET-OMat"}, "ground_state": {"method": "r²SCAN", "program": "dft", "energy_above_hull_meV_per_atom": 2, "magnetic_order": "none"}, "notes_on_the_results": {"notes": ["r²SCAN's gap with the coupling, 0.13 eV, is well under HSE06's with spin–orbit coupling, 0.82, which can make the spin splittings many times too large.", "Without the coupling, the valence edge at Γ has three levels within 57 meV. With it, the second pair of levels there lies 35 meV lower than the first, and the third 101 meV lower. That fits one threefold level which the crystal field has split, with a split-off energy of 73 meV, though the levels' orbitals weren't examined.", "Without the coupling, the conduction edge isn't a threefold level that lies clear of the other bands, so it gets no split-off energy.", "Spins at the valence edge: the band's two branches lie 5.9 meV apart. The edge lies 0.006 Å⁻¹ from Γ, where time reversal makes them meet, and 1.7 meV higher than the band there. Near Γ they part by 2αk, with a linear coefficient α of 0.51 eV Å along [1 0 2], 0.36 along [1 0 −3], and next to nothing at right angles to both. The spins mix Rashba's pattern with a radial one. Their component along any one axis makes up at most 71% of their squared length, with each direction of k weighted by its splitting squared. But the spin–orbit field that splits the branches keeps less to one axis than the spins do, since they follow it more fully along some axes than along others. The field's share, which is the largest α² over the sum of α² along α's three principal axes, is 66%, and counts as the overall share.", "Spins at the conduction edge: the band's two branches lie 7.6 meV apart. The edge lies 0.004 Å⁻¹ from Γ, where time reversal makes them meet, and 2.2 meV lower than the band there. Near Γ they part by 2αk, with a linear coefficient α of 1.00 eV Å along [1 0 2], 0.80 along [1 0 −3], and 0.17 at right angles to both. The spins circle round the point at right angles to k, in Rashba's pattern. Their component along any one axis makes up at most 60% of their squared length, with each direction of k weighted by its splitting squared."]}, "run_times": {"this_property": ["r²SCAN+SOC single point with band energies (8 atoms, 75 k-points, with a search for the band edges): 3.6 min on 16 vCPUs (AMD EPYC)."]}}